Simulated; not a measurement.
{"film": "amorphous In–Zn oxide (In:Zn = 1:3)", "defect": "two H in an oxygen vacancy", "method": "Plane-wave PAW DFT in VASP 6.6.1, with the potentials In_d, Ga_d_GW, Zn, O and H, at 450 eV, in a periodic amorphous cell of about 72 metal atoms, made self-consistent at the one k-point (¼, ¼, ¼). Each run begins with a rough one in PBEsol, which in a charged cell gives a BRMIX warning, as it starts from neutral atoms. Every run is a single point at a structure that r²SCAN relaxed in our DFT code, in a cell that a learned potential had quenched. A defect's structure is a minimum from a search about one site. It needn't be the lowest there, nor its charge the stable one. The cell has one defect for about 100 O, and a uniform background cancels any charge. Its O are matched to the perfect film's by the least movement, which also names any vacant site, and a distance from the defect is from the nearest of that site and its H. r²SCAN and LAK are meta-GGAs, and HSE06 is a screened hybrid. A quadrupole coupling, as NMR sees it, is C_Q = eQV_zz/h, where V_zz is the largest principal value in size of the electric field gradient at the nucleus, with the atoms at rest and no spin. η is that tensor's asymmetry, from 0 to 1, and near 1 the sign of C_Q means little. Q is 2.85783 for ²H, −25.58 for ¹⁷O, 772 for ¹¹⁵In, 107 for ⁷¹Ga and 122 for ⁶⁷Zn, in mb (Pyykkö, Mol. Phys. 116, 1328, 2018), the last good to 8%. The cores are frozen, so their polarisation is left out. The atoms described are any H, any hydroxyl's O, the nearest metal to any H on metal and, where electrons are trapped, the nearby metal or pair of metals whose spheres gain most s electrons in r²SCAN. Beside an H, those must also match the metals that hold the electrons in our DFT code. If that leaves no O or no metal, the most changed one is added, which is that within 4 Å whose 1s level the defect moves most, up or down. In, Ga and Zn count as bonded to O within 2.65, 2.35 and 2.5 Å, and to H within 2.45, 2.2 and 2.25, and H to O within 1.3. Sites with no such form, which can be most of them, give no value. Two sites that lead to one form count once, and a quantity is over those that have it in all its methods.", "film's_making": "The film is modelled by 7 cubic, periodic and stoichiometric cells of 153 atoms, with no surface and no hydrogen of their own. A learned potential cooled each from a melt, at 30 K/ps from 1,900 to 700 K, at no pressure. Most compositions were cooled more slowly, but those like this one then tend to crystallise. 3 more of this film's cells were dropped for beginning to crystallise. r²SCAN relaxed the cells to zero pressure, though a cube keeps a shear stress of about 1 GPa, and aged them: it put a vacancy (neutral, and +2) or a proton at each O, or a hydride beside each metal atom, relaxed, undid that and relaxed again, and kept any form that was over 0.04 eV lower with no O–O or metal–metal bond. A wider search can still find lower ones. A sputtered or ALD film isn't made so, and its structure may differ.", "known_errors": "Against PySCF's r²SCAN with all electrons in 11 small molecules, the gradients at In, Ga and Zn were on average 10 to 12% too small with the usual potentials, and 2 to 4% with semicore ones, which free the next s and p shells. With either they were about 4% too small at O, and 3% too large at H. In four cells of amorphous InGaZnO₄, semicore potentials raised In's by 10%, Ga's by 9% and Zn's by 4%. No value here is corrected for that. In five defects' cells with the usual potentials, a cutoff of 600 eV or four k-points moved an element's in r²SCAN by under 1% on average. No larger cell was tried, and no second code has repeated a film.", "lab_check": "Against seven measured couplings of Zn, Ga and O in crystalline oxides and hydroxides, r²SCAN's median miss was 20%, which misses our bar of 15%, LAK's 20% and HSE06's 18%. r²SCAN's were 20 to 26% too small at three Ga, 43% at the one Zn, and up to 17% too large at three O. With semicore potentials, which we tried afterwards, its median miss was 18%. We found none at In or H, or in a film.", "summary_of": "Quadrupole couplings", "density_g/cm³": 6.03, "cells": 7, "the size of ²H's C_Q at a hydroxyl's H at charge +2, in MHz": {"values": 7, "mean": {"r²SCAN": 0.248, "LAK": 0.247, "HSE06": 0.249}, "standard_deviation": {"r²SCAN": 0.046, "LAK": 0.048, "HSE06": 0.047}, "least": {"r²SCAN": 0.171, "LAK": 0.168, "HSE06": 0.171}, "most": {"r²SCAN": 0.295, "LAK": 0.296, "HSE06": 0.297}}, "the size of ²H's C_Q at an H on metal at charge +2, in MHz": {"values": 7, "mean": {"r²SCAN": 0.047, "LAK": 0.049, "HSE06": 0.049}, "standard_deviation": {"r²SCAN": 0.01, "LAK": 0.011, "HSE06": 0.01}, "least": {"r²SCAN": 0.037, "LAK": 0.038, "HSE06": 0.039}, "most": {"r²SCAN": 0.068, "LAK": 0.07, "HSE06": 0.069}}, "the size of ²H's C_Q at an H on metal at charge 0, in MHz": {"values": 14, "how_many_of_those_are_of_a_form_that": {"leaves a lasting rearrangement of the film": 4}, "mean": {"r²SCAN": 0.06, "LAK": 0.062, "HSE06": 0.062}, "standard_deviation": {"r²SCAN": 0.014, "LAK": 0.014, "HSE06": 0.014}, "least": {"r²SCAN": 0.03, "LAK": 0.031, "HSE06": 0.031}, "most": {"r²SCAN": 0.076, "LAK": 0.078, "HSE06": 0.079}, "mean_by_the_atom's_neighbours,_or_for_a_hydroxyl's_H_by_its_O's": {"InZn (4 values)": {"r²SCAN": 0.066, "LAK": 0.068, "HSE06": 0.069}, "Zn2 (6 values)": {"r²SCAN": 0.057, "LAK": 0.059, "HSE06": 0.059}}}, "the size of ¹⁷O's C_Q at a hydroxyl's O at charge +2, in MHz": {"values": 7, "mean": {"r²SCAN": 5.42, "LAK": 5.71, "HSE06": 5.45}, "standard_deviation": {"r²SCAN": 0.86, "LAK": 0.89, "HSE06": 0.85}, "least": {"r²SCAN": 4.1, "LAK": 4.33, "HSE06": 4.11}, "most": {"r²SCAN": 6.38, "LAK": 6.67, "HSE06": 6.41}}, "the size of ¹⁷O's C_Q at the most changed O within 4 Å at charge 0, in MHz": {"values": 7, "how_many_of_those_are_of_a_form_that": {"leaves a lasting rearrangement of the film": 2}, "mean": {"r²SCAN": 3.72, "LAK": 3.55, "HSE06": 3.84}, "standard_deviation": {"r²SCAN": 1.51, "LAK": 1.37, "HSE06": 1.57}, "least": {"r²SCAN": 0.94, "LAK": 1.03, "HSE06": 0.93}, "most": {"r²SCAN": 5.14, "LAK": 4.88, "HSE06": 5.31}}, "the size of ⁶⁷Zn's C_Q at the nearest metal to an H on metal at charge +2, in MHz": {"values": 5, "mean": {"r²SCAN": 15.8, "LAK": 16.1, "HSE06": 16.3}, "standard_deviation": {"r²SCAN": 5.3, "LAK": 5.4, "HSE06": 5.3}, "least": {"r²SCAN": 10.8, "LAK": 11.2, "HSE06": 11.6}, "most": {"r²SCAN": 24.4, "LAK": 24.7, "HSE06": 24.9}}, "the size of ⁶⁷Zn's C_Q at the nearest metal to an H on metal at charge 0, in MHz": {"values": 11, "how_many_of_those_are_of_a_form_that": {"leaves a lasting rearrangement of the film": 4}, "mean": {"r²SCAN": 17.7, "LAK": 18.1, "HSE06": 18.2}, "standard_deviation": {"r²SCAN": 5.7, "LAK": 5.8, "HSE06": 5.8}, "least": {"r²SCAN": 8.1, "LAK": 8.4, "HSE06": 8.5}, "most": {"r²SCAN": 30.3, "LAK": 31.0, "HSE06": 30.8}}}